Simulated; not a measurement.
{"formula": "Sr2AuZn3", "space_group": "Fmmm", "property": "Bader charges", "method": {"name": "r²SCAN, with Bader's analysis of the density", "program": "our DFT code", "known_error": "In our tests on over 100 crystals, our DFT code's and VASP's mean charges of an element differed by 0.01 e in the median, and by about 0.3 e at most, in perchlorates, where our DFT code's match a calculation with all the electrons."}, "notes": ["Sites are numbered by element in the order of the structure's list, and are given only where an element's atoms differ by 0.05 e or more.", "A Bader charge is not an oxidation state: in a salt it's usually smaller, and in an alloy it also counts how the atoms share the space.", "Our own script averages the atoms' charges, and gives any maximum of the density on a bond between two like atoms of a non-metal or metalloid to those atoms.", "Electrons between the atoms, as in an electride, count as an atom's unless the density has a maximum there.", "The values leave out spin–orbit coupling."], "structure": {"cell": {"a": 8.562, "b": 9.041, "c": 15.531}, "sites": [["Sr", "8f", 0.25, 0.25, 0.25], ["Sr", "8g", 0.243, 0, 0], ["Au", "8i", 0, 0, 0.1667], ["Zn", "8i", 0, 0, 0.3355], ["Zn", "16m", 0, 0.2463, 0.4173]], "relaxed_in": "r²SCAN", "starting_structure": "a calculated one from the Alexandria database"}, "values": {"mean_charges_e": {"Sr": 1.38, "Au": -1.3, "Zn": -0.48}, "charges_of_unlike_sites_e": {"Zn1": -0.45, "Zn2": -0.5}, "mean_basin_volumes_Å3": {"Sr": 20.3, "Au": 33.9, "Zn": 25.2}}, "ground_state": {"method": "r²SCAN", "program": "our DFT code", "energy_above_hull_meV_per_atom": 14, "magnetic_order": "none"}, "run_times": {"this_property": ["Our DFT code, r²SCAN single point with Bader charges (12 atoms, 288 k-points): 15 s on 16 vCPUs (AMD EPYC)."]}}